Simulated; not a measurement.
{"formula": "Ti4Mo3Ir", "space_group": "Pmmm", "property": "Bader charges", "method": {"name": "r²SCAN, with Bader's analysis of the density", "program": "our DFT code", "known_error": "In our tests on over 100 crystals, our DFT code's and VASP's mean charges of an element differed by 0.01 e in the median, and by about 0.3 e at most, in perchlorates, where our DFT code's match a calculation with all the electrons."}, "notes": ["Sites are numbered by element in the order of the structure's list, and are given only where an element's atoms differ by 0.05 e or more.", "A Bader charge is not an oxidation state: in a salt it's usually smaller, and in an alloy it also counts how the atoms share the space.", "Our own script averages the atoms' charges, and gives any maximum of the density on a bond between two like atoms of a non-metal or metalloid to those atoms.", "Electrons between the atoms, as in an electride, count as an atom's unless the density has a maximum there.", "The values leave out spin–orbit coupling."], "values": {"mean_charges_e": {"Ti": 1.2, "Mo": -0.96, "Ir": -1.95}, "charges_of_unlike_sites_e": {"Ti1": 1.09, "Ti2": 1.31, "Ti3": 1.21, "Mo1": -1.08, "Mo2": -0.9}, "mean_basin_volumes_Å3": {"Ti": 9.9, "Mo": 20.2, "Ir": 22.9}}, "structure": {"cell": {"a": 3.09, "b": 4.474, "c": 8.907}, "sites": [["Ti", "1a", 0, 0, 0], ["Ti", "1c", 0, 0, 0.5], ["Ti", "2r", 0, 0.5, 0.2536], ["Mo", "1f", 0.5, 0.5, 0], ["Mo", "2s", 0.5, 0, 0.2509], ["Ir", "1h", 0.5, 0.5, 0.5]], "relaxed_in": "r²SCAN", "starting_structure": "a calculated one from the Alexandria database"}, "ground_state": {"method": "r²SCAN", "program": "our DFT code", "energy_above_hull_meV_per_atom": 72, "magnetic_order": "none"}, "run_times": {"this_property": ["Our DFT code, r²SCAN single point with Bader charges (8 atoms, 704 k-points): 39 s on 4 vCPUs (Intel Xeon)."]}}